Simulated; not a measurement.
{"formula": "BaB4Se7", "space_group": "Pmn2_1", "property": "Bader charges", "method": {"name": "r²SCAN, with Bader's analysis of the density", "program": "our DFT code", "known_error": "In our tests on over 100 crystals, our DFT code's and VASP's mean charges of an element differed by 0.01 e in the median, and by about 0.3 e at most, in perchlorates, where our DFT code's match a calculation with all the electrons."}, "notes": ["Sites are numbered by element in the order of the structure's list, and are given only where an element's atoms differ by 0.05 e or more.", "A Bader charge is not an oxidation state: in a salt it's usually smaller, and in an alloy it also counts how the atoms share the space.", "Our own script averages the atoms' charges, and gives any maximum of the density on a bond between two like atoms of a non-metal or metalloid to those atoms.", "The remaining notes are on the crystal's structure and ground state.", "The gap in r²SCAN is typically 20 to 30% too narrow, by our tests."], "values": {"mean_charges_e": {"Ba": 1.5, "B": 0.8, "Se": -0.67}, "charges_of_unlike_sites_e": {"Se1": -0.69, "Se2": -0.72, "Se3": -0.71, "Se4": -0.58}, "mean_basin_volumes_Å3": {"Ba": 26.7, "B": 7.0, "Se": 26.3}}, "structure": {"cell": {"a": 14.147, "b": 5.915, "c": 5.705}, "sites": [["Ba", "2a", 0, 0.1944, 0], ["B", "4b", 0.1241, 0.6718, 0.3965], ["B", "4b", 0.248, 0.1753, 0.4169], ["Se", "2a", 0, 0.8192, 0.5163], ["Se", "4b", 0.1251, 0.3377, 0.495], ["Se", "4b", 0.1255, 0.7111, 0.0368], ["Se", "4b", 0.2414, 0.84, 0.5375]], "relaxed_in": "r²SCAN", "starting_structure": "a calculated one from the Alexandria database"}, "ground_state": {"method": "r²SCAN", "program": "our DFT code", "energy_above_hull_meV_per_atom": 21, "magnetic_order": "none"}, "run_times": {"this_property": ["Our DFT code, r²SCAN single point with Bader charges (24 atoms, 80 k-points): 25 s on 16 vCPUs (AMD EPYC)."]}}